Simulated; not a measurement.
{"formula": "Na3Cm2(BO3)3", "space_group": "Amm2", "property": "band gap", "method": {"name": "HSE06, without phonons or spin–orbit coupling, but for the values that name the coupling", "program": "dft", "known_error": "We have no test on such magnets, and in our tests on four magnetic dioxides of actinides HSE06 missed the measured gap by 0.3 eV on average."}, "notes": ["That is with the moments along c, and is only an estimate, since a magnet's band edges may be other states in the two methods.", "The remaining notes are on the crystal's structure and ground state.", "Nearly all the compounds of Cm from which the hull is built are copies of like elements' compounds, so a missing competing phase is likelier than usual.", "r²SCAN can choose the wrong magnetic order, or give one to a crystal that really has none."], "values": {"band_gap_eV": 4.82, "gap_type": "direct", "valence_top_at": "Γ", "conduction_bottom_at": "Γ", "least_direct_gap_eV": 4.82, "band_gap_with_spin_orbit_eV": 4.5}, "structure": {"cell": {"a": 5.104, "b": 11.181, "c": 7.043}, "sites": [["Na", "2a", 0, 0, 0], ["Na", "2a", 0, 0, 0.4307], ["Na", "2b", 0.5, 0, 0.6808], ["Cm", "4e", 0.5, 0.2115, 0.3123], ["B", "2b", 0.5, 0, 0.089], ["B", "4d", 0, 0.2187, 0.6361], ["O", "2b", 0.5, 0, 0.2864], ["O", "4d", 0, 0.1688, 0.2155], ["O", "4e", 0.5, 0.1063, 0.9941], ["O", "8f", 0.2348, 0.161, 0.6033]], "relaxed_in": "r²SCAN", "starting_structure": "a guess, made by putting other elements into another crystal's structure, with its cell estimated from like compounds, by learned potentials and a fit to DFT's volumes"}, "ground_state": {"method": "r²SCAN", "program": "dft", "energy_above_hull_meV_per_atom": 0, "band_gap_eV": 3.52, "band_gap_with_spin_orbit_eV": 3.2, "magnetic_order": "antiferromagnetic"}, "notes_on_the_results": {"notes": ["The gap with spin–orbit coupling is HSE06's, less the 0.32 eV that the coupling takes from the gap in r²SCAN on this structure."]}, "run_times": {"this_property": ["HSE06 single point with band energies (17 atoms, 36 k-points, bands at 4 k-points, spin-polarised): 2.3 min on 16 vCPUs (Intel Xeon)."]}}